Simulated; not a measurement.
{"step": "IrCl3* → IrCl2* + Cl*", "covered_by": "Al*, 12 in the cell, or 11.6 a nm²", "face": "Ir(111)", "about": "Part of a network of reactions for the thermal atomic layer deposition of Ir on itself. The slab was cut from the crystal at rev-vdW-DF2's lattice (a = 3.859 Å), and is 11.1 Å thick, with its lowest 67% of atoms held. In rev-vdW-DF2's tests of this slab with Cl, CO and an adatom, a finer k-mesh than the energies' moved an energy of adsorption by up to 0.02 eV (1.0%), a wider cell (where the site was the same) by 0.05 eV (2.3%), and more held layers by 0.06 eV (2.9%), where the percentages are of those energies' mean size.", "method": "Plane-wave PAW DFT in our DFT code. rev-vdW-DF2 made the structures and vibrations, from starts that learned potentials proposed, and r²SCAN+rVV10, optB88-vdW and RPBE are single points on those structures. optB88-vdW is close kin to rev-vdW-DF2, so their agreement shows little. RPBE has no dispersion, so it binds large fragments too weakly, to the slab and to each other. A star marks what is adsorbed. Energies are electronic, with no zero-point energy unless they say so. PET-MAD ran with D3 dispersion. The slab is Ir96, with its lowest 64 atoms held, in a cell of 1.03 nm² by 32.5 Å, with a dipole correction. Its k-mesh is 2×2 shifted for structures and 3×3 shifted for energies, which are extrapolated from a Gaussian smearing of 0.2 eV. Each energy had a search for lower electronic states. rev-vdW-DF2's also tested for a magnet, and the other methods have spin only where it found one. In a bond or a structure the slab's atoms are marked (s) and the layer's (l), and z is from the slab's highest atom under the layer alone. Atoms count as bonded within 1.22 times the sum of their covalent radii plus 0.1 Å, and hollows of different stacking aren't told apart. Wavenumbers are with the slab held still, so by the reduced mass the stretch of a bond to one of its atoms is too low, by up to about half where that atom is much the lighter. The layer is held still too, so the stretch of a heavy atom's bond to one of its light atoms can be several times too low. The layer serves as the surface. Its atoms stay near their places in the lowest arrangement found in which all touch the slab, and none of the slab's moves by over about 1.8 Å. Each energy is taken against that layer alone. Whatever the equation names is added to the whole layer. Whether such a layer would form, or last at a process's temperature, isn't tested here. Each reactant and product is at its lowest found, in a cell of its own with the whole layer. But IrCl3* was sought by landing the free molecule, so a lower form may lie behind a barrier. A path may pass through such a form, and the values still count from the given one.", "the_layer_alone_in_rev-vdW-DF2": {"copies_by_their_bonds": {"Al to 3 Ir": 12}, "contacts_of_bonding_length_between_copies": {"Al–Al": 24}}, "search": "The learned potential PET-MAD began 18 scans and 40 guesses with the bonds half made, and refined the lowest. Another search began from a low pose of IrCl3* that DFT had relaxed, and DFT also tried pulling that apart. DFT tried only the lowest few paths, and a lower one may exist. Moves between sites are taken to be faster than the step.", "known_errors": ["Against 15 barriers of small molecules on Ru, Rh, Ir and NiAl, derived from measurements (three are those of functionals that match molecular beams, one of them RPBE), the mean absolute error was 0.41 eV (46% of the mean size) in rev-vdW-DF2, 0.50 (55%) in r²SCAN+rVV10, 0.35 (39%) in optB88-vdW and 0.16 (18%) in RPBE. On average rev-vdW-DF2 put the 7 from the gas 0.56 eV (77%) too low, the 5 splittings on the surface 0.29 eV (31%) too low and the 3 recombinations 0.28 eV (22%) too high. In rev-vdW-DF2, 29 differences between them of over 0.2 eV (0.87 on average) were 58% off, and 86% had the right sign. So rev-vdW-DF2 missed our pass mark (0.2 eV and 25%, with differences under 50% off and 85% right in sign). RPBE met it. Trends between faces are barely tested. No measured case had a halogen, a precursor or a large ligand, or was on Mo or a silicide.", "In all 26 whole reactions that were checked against tabulated enthalpies (of metal halides, carbonyls and RuO₄), all four methods put the way from the gaseous precursor to the film too far uphill, by a mean 1.6 to 1.9 eV a molecule (47% to 57% of the mean size). Their spread doesn't show this error, and how it's shared among the steps is unknown.", "That check is of clean faces. Among spectators only two values were checked, water's binding among O on Ru and CO's barrier to burning among O on Rh (with 0.44 of a layer, against the measured 0.5), and the mean absolute error was 0.18 eV (20% of the mean size) in rev-vdW-DF2, 0.33 (37%) in r²SCAN+rVV10, 0.18 (21%) in optB88-vdW and 0.27 (30%) in RPBE. These are too few for a pass.", "A lower arrangement may exist. A fragment that is no step's reactant has seldom had such a start.", "Of 161 random states and tops on covered faces, a search twice as long from another seed found one lower by over 0.1 eV for 29 (18%), by 1.12 eV at most, and only a higher one for 25. It found one for 1 of the 2 that had none.", "In 14 random cases with no spin in the narrower cells, VASP's r²SCAN+rVV10 gave the saddles' heights over their two ends within 0.008 eV of this program's on average (1.0% of their mean size), and 0.04 eV at worst."], "outcome": "On the lowest proposed path DFT found no saddle, and its start relaxed straight to the products. The top is no stationary point: DFT relaxed it with its reacting coordinates held where PET-MAD's path was highest, and with springs on any other bond within the adsorbate that was about to part.", "in_rev-vdW-DF2": {"apart": {"IrCl3*": "Ir to 3 Al; Cl to 1 Al (×2)"}, "along_the_path": {"top": {"eV_against_the_top_on_the_structures_mesh": 0.0, "parting_Ir1–Cl3_Å": 3.09, "bonded": "Ir to 5 Al; Cl to 1 Al (×3)"}, "after": {"eV_against_the_top_on_the_structures_mesh": -1.13, "parting_Ir1–Cl3_Å": 4.12, "bonded": "Ir to 5 Al; Cl to 2 Al (×2); Cl to 1 Al"}}, "at_the_top": {"bonds_to_the_slab_Å": {"Ir1–Al(l)": [2.43, 2.44, 2.52, 2.64, 2.98], "Cl2–Al(l)": [2.22], "Cl3–Al(l)": [2.19], "Cl4–Al(l)": [2.29]}, "own_bonds_Å": {"Ir1–Cl2": 2.68, "Ir1–Cl4": 2.66}, "bader_charge_e": -3.94, "bader_charges_e": {"Ir1": -1.74, "Cl2": -0.73, "Cl3": -0.78, "Cl4": -0.7}, "work_function_eV": {"the_layer_alone": 4.6, "with_it": 5.1}, "wavenumbers_cm-1": "32i 41 43 48 62 79 80 115 127 242 277 282", "structure_Å": "Ir1 0.00 0.00 3.07; Cl2 -2.07 -1.32 4.14; Cl3 0.11 2.90 4.12; Cl4 2.37 -0.13 4.26; Al(l) -1.82 -1.56 1.96; Al(l) 0.58 2.71 1.99; Al(l) -1.74 1.17 1.85; Al(l) 0.89 -2.00 1.99; Al(l) 2.26 0.45 2.05"}}, "notes": ["Past the top further bonds part, to give IrCl* + 2 Cl*, so the path doesn't end at the equation's products.", "Where a top lies below the reactants or the products, the barrier is only the rise to the higher of those."], "doubts": ["Some of these results are doubtful; see the notes after them."], "notes_on_the_results": {"doubts": ["In rev-vdW-DF2 3 of 4 starts of IrCl3* didn't stay as they were. The lowest of those became IrCl* + 2 Cl*, 1.77 eV below the given state, which may be short-lived.", "On PET-MAD 106 of 112 starts of IrCl3* broke up, so it may split as it lands. Its state is only the lowest that stayed whole.", "The top moves an atom of the slab or the layer by 1.16 Å, so it doesn't simply lie on the face as that was cut."]}, "run_times": ["a search for a fragment's layers with the learned potential PET-MAD (116 atoms): 816 s on 16 vCPUs (AMD EPYC).", "anneals by molecular dynamics, and relaxations with a learned potential, and not DFT (108 atoms): 103 s on one shared H100.", "relaxations with a learned potential, and not DFT (108 atoms): 1 s on one shared H100.", "rev-vdW-DF2 relaxation of a slab in our DFT code, 5 runs (108 atoms): 67 to 84 s each on 16 vCPUs (AMD EPYC, Intel Xeon).", "rev-vdW-DF2 single point on a slab in our DFT code, with a search for lower electronic states, 4 runs (108 to 112 atoms): 66 to 807 s each on 16 vCPUs (AMD EPYC, Intel Xeon).", "a search for a fragment's poses with the learned potential PET-MAD (112 atoms): 1,765 s on 16 vCPUs (Intel Xeon).", "a search for a step's saddles with the learned potential PET-MAD, 2 runs (112 atoms): 1,927 to 2,234 s each on 16 vCPUs (AMD EPYC, Intel Xeon).", "rev-vdW-DF2 search for a saddle and its ends in our DFT code, with the learned potential PET-MAD choosing the steps, 4 runs (112 atoms): 2,237 to 17,041 s each on 16 vCPUs (AMD EPYC, Intel Xeon).", "r²SCAN+rVV10 single point on a slab in our DFT code, with a search for lower electronic states, 2 runs (108 to 112 atoms): 328 to 388 s each on 16 vCPUs (AMD EPYC, Intel Xeon).", "optB88-vdW single point on a slab in our DFT code, with a search for lower electronic states, 2 runs (108 to 112 atoms): 108 to 147 s each on 16 vCPUs (AMD EPYC, Intel Xeon).", "RPBE single point on a slab in our DFT code, with a search for lower electronic states, 2 runs (108 to 112 atoms): 89 to 166 s each on 16 vCPUs (AMD EPYC, Intel Xeon).", "rev-vdW-DF2 relaxation of a held top in our DFT code, with the learned potential PET-MAD choosing the steps, 2 runs (112 atoms): 2,902 to 7,749 s each on 16 vCPUs (Intel Xeon).", "rev-vdW-DF2 force constants of an adsorbate by finite differences in our DFT code (112 atoms): 854 s on 16 vCPUs (Intel Xeon)."]}